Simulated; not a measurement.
{"formula": "Rb2USe3S", "space_group": "Immm", "property": "refractive index and optical absorption", "method": {"name": "r²SCAN with spin–orbit coupling, by independent particles, with the shift that would give HSE06's gap without the coupling, and without excitons, local fields or phonons", "program": "dft"}, "notes": ["Optical spectrum by independent particles, in the DFT code with r²SCAN and spin–orbit coupling, on the structure that r²SCAN+rVV10 relaxed, without excitons, local fields or phonons. Each transition is smeared by 0.1 eV, which limits how well an onset is placed.", "The remaining notes are on the crystal's structure and ground state.", "With spin–orbit coupling a gap in r²SCAN+rVV10 is usually too narrow, so it needn't be nearer the real one than the gap without."], "caution": "Some of these results are doubtful; see the notes after them.", "values": {"refractive_index_at_589_nm": null, "onset_of_direct_absorption_at_1_per_μm_eV": null}, "structure": {"cell": {"a": 5.138, "b": 5.391, "c": 17.019}, "sites": [["Rb", "4i", 0, 0, 0.3552], ["U", "2a", 0, 0, 0], ["Se", "2d", 0.5, 0, 0.5], ["Se", "4i", 0, 0, 0.1526], ["S", "2b", 0, 0.5, 0.5]], "relaxed_in": "r²SCAN+rVV10", "starting_structure": "a calculated one from the Alexandria database"}, "ground_state": {"method": "r²SCAN+rVV10", "program": "dft", "energy_above_hull_meV_per_atom": 50, "magnetic_order": "none"}, "notes_on_the_results": {"notes": ["Since the unshifted direct gap with the coupling is so narrow, none of the figures in these notes is given as a value.", "Every transition is moved up by 0.60 eV, which without the coupling would make the least direct gap 0.98 eV, as in HSE06. The coupling narrows r²SCAN's least direct gap by 0.33 eV, to 0.05 eV, which the shift makes 0.65 eV. It narrows r²SCAN's band gap by 0.33 eV, and the same change turns the 0.98 eV in HSE06 into 0.65 eV.", "Averaged over polarisations, absorption reaches 1 per μm (10⁴ cm⁻¹) at 0.71 eV, which is 0.06 eV above the band gap of 0.65 eV, and 10 per μm at 1.06 eV. At 589 nm (2.10 eV) it is 21 per μm.", "Some polarisation reaches 1 per μm at 0.65 eV, and at 0.98 eV all of them do, a spread of 0.33 eV. By axis, it is first reached at 0.65 eV along a, 0.81 eV along b and 0.98 eV along c.", "Up to 8 eV, the mean ε₂, smoothed by 0.1 eV, has peaks of 9.2 at 1.2 eV, 4.8 at 2.1 eV and 7.5 at 5.2 eV.", "With the ions held, the mean permittivity is 8.72 in the static limit, for a long-wave index of 2.95 and a birefringence of 0.577. At 589 nm the mean refractive index is 2.43 (2.10 along a, 2.02 along b and 3.15 along c), with a birefringence of 1.123. That photon's energy lies above the direct gap, so the index there is the real part of a complex one, and can change fast with the wavelength. The mean index doesn't rise from 656 nm to 486, where it is 2.66 and 2.10, so it has no Abbe number.", "Sunlight (AM1.5G) offers 61.1 mA/cm² above the band gap of 0.65 eV, of which a film 500 nm thick on a mirror, with no reflection at its front, absorbs 58.0. With only the radiative loss of a perfect absorber with that gap, the film's efficiency would be 20.2%.", "Without the coupling, by the same functional and shift, absorption would reach 1 per μm at 1.08 eV, which is 0.10 eV above its band gap of 0.98 eV; the spread between polarisations would be 0.28 eV; at 589 nm the absorption would be 23 per μm and the index 2.17; the film's efficiency would be 28.8%.", "With an empty 5f shell, the real absorption can begin far under HSE06's gap. UO₃'s begins about 1 eV under it (Wei et al., Chem. Sci. 16, 6744, 2025), and uranyl salts absorb from 2.5 eV (Skrodzki et al., Sci. Rep. 8, 11629, 2018), though our HSE06 gives UO₂F₂ a gap of 5.0 eV. The shift exceeds the unshifted direct gap with the coupling, so the strength of the absorption near the edge is uncertain. With the coupling the unshifted direct gap is under 0.15 eV. In this sum one k-point at so narrow a gap stands for its whole cell of the mesh, or is missed, so the absorption near the edge and the permittivity can be out several times over. r²SCAN misplaces the f levels of uranium, so the transitions from or to them are unreliable.", "The remaining notes are on the crystal's structure and ground state.", "In r²SCAN+rVV10, a gap as narrow as this crystal's is often half the real one, or less.", "Spin–orbit coupling takes the ground state's density of states at the Fermi level from 0.00 to 0.06 per eV per atom."], "on_the_method": {"known_error": "Our tests don't cover a spectrum that fails its checks."}}, "run_times": {"this_property": ["r²SCAN single point, 2 runs (7 atoms): 10 s (36 k-points) and 11 s (200 k-points) on 4 vCPUs.", "r²SCAN single point with band energies, 3 runs (7 atoms, 120 k-points): from 9 s (bands at 24 k-points) to 21 s (bands at 106 k-points) on 4 vCPUs (AMD EPYC), summing to 40 s.", "HSE06 single point with band energies (7 atoms, 64 k-points, bands at 4 k-points): 1.7 min on 16 vCPUs (AMD EPYC).", "HSE06 single point (7 atoms, 64 k-points): 82 s on 16 vCPUs (AMD EPYC).", "r²SCAN+SOC single point with band energies (7 atoms, 64 k-points, with a search for the band edges over many further k-points): 17 s on 16 vCPUs (Intel Xeon).", "r²SCAN+SOC ground state and band symmetries (7 atoms, 6×6×6 k-mesh): 78 s on 16 vCPUs (Intel Xeon).", "r²SCAN+SOC single point with independent-particle optics (7 atoms, 147 k-points, 3,969-point k-mesh for the optics, 106 empty bands): 26 min on 32 vCPUs (Intel Xeon).", "r²SCAN single point with independent-particle optics (7 atoms, 147 k-points, 3,969-point k-mesh for the optics, 96 bands): 58 s on 16 vCPUs (AMD EPYC).", "r²SCAN single point with independent-particle optics (7 atoms, 147 k-points, 96 bands, k·p interpolation between the k-points): 49 s on 4 vCPUs (Intel Xeon).", "Together these used 16 vCPU-hours."]}}